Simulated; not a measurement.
{"material": "amorphous Ta₀.₉B₀.₁O₂.₄ on Si", "family": "amorphous insulators on silicon, germanium and other cubic channels", "design": {"channel": "Si", "host": "Ta", "guest": "B", "share": 0.1, "nitrogen": 0}, "what": "one cell of amorphous Ta₀.₉B₀.₁O₂.₄", "formula": "Ta27B3O72", "method": "Quenched from the melt with the learned potential PET-MAD, which also gave the vibrations, and relaxed with its cell in r²SCAN (our DFT code). The gap with vibrations is from one snapshot, so its difference from the gap at rest is noisy. A gap is at Γ. It passes over one filled level for every 20 anions, and up to as many empty ones that are spread over fewer than ten atoms. The optical permittivity is from r²SCAN in VASP.", "check_against_measurements": {"summary": "This method failed its check, against internal photoemission from one group on 12 channels and photoemission from seven groups on silicon. Between channels, a change in the insulator's conduction edge over the channel's valence edge was 0.68 eV off (root mean square), where 0.5 was allowed and predicting no change gives 0.70. A change of insulator was 0.69 eV off for electrons, against 0.64, and 0.87 for holes, against 0.92. Without silica, both were about twice as far off as predicting no change. Against internal photoemission, the conduction edges of insulators other than silica lay 0.5 eV too low on silicon, on average, and 0.5 eV too high on germanium. Barriers for holes were 0.7 eV too high on average, and Al₂O₃'s and HfO₂'s on silicon 0.9 to 2.3 eV too high. Nine of the alloy channels weren't compared, SiGe among them. The channel's gap, which the barrier for electrons subtracts, is unchecked, as are the density, the permittivity and the bonds.", "properties": {}}, "caveats": ["By our own rule, a cell is partly crystallised if its cations' strongest Bragg peak is over half a perfect crystal's. Glassy ones have 0.15 to 0.4 of it, and some lie between.", "The hybrid's gaps of these glasses can miss those of real films by about 2 eV either way. Silica's is 9.9 eV against a measured 8.9 (Afanas'ev and Stesmans, 2000)."], "quench_ps": 13.8, "partly_crystallised": false, "density_g_cm3": 6.547, "optical_permittivity_zz": 3.84, "gap_ev": {"r2scan": 4.099, "hse06": 5.165, "dielectric_dependent_pbe0": 6.028, "dielectric_dependent_pbe0_with_vibrations": 5.536}, "cations": {"B": {"anions_around": 3.0, "median_bond_angstrom": 1.373}, "Ta": {"anions_around": 5.556, "median_bond_angstrom": 1.941}}, "largest_force_left_ev_angstrom": 0.064, "structure_from_learned_potential": {"lattice_angstrom": [[11.535, 0.0, 0.0], [0.0, 11.535, 0.0], [0.0, 0.0, 11.535]], "sites_fractional": [["B", 0.0796, 0.7649, 0.2703], ["O", 0.0343, 0.4669, 0.2084], ["Ta", 0.6283, 0.7695, 0.8525], ["O", 0.9678, 0.9785, 0.8088], ["Ta", 0.3056, 0.0606, 0.9648], ["O", 0.7397, 0.6749, 0.9112], ["O", 0.1109, 0.5284, 0.7676], ["Ta", 0.7046, 0.0795, 0.8297], ["O", 0.7589, 0.6452, 0.3068], ["O", 0.8562, 0.9646, 0.5937], ["O", 0.491, 0.246, 0.6794], ["Ta", 0.535, 0.9225, 0.1243], ["O", 0.4291, 0.6765, 0.2608], ["O", 0.3783, 0.7542, 0.5948], ["O", 0.3916, 0.2092, 0.3433], ["Ta", 0.9303, 0.3796, 0.5238], ["Ta", 0.3755, 0.0304, 0.3365], ["Ta", 0.6078, 0.3273, 0.5814], ["B", 0.3285, 0.6472, 0.5878], ["Ta", 0.5984, 0.6691, 0.3083], ["O", 0.2357, 0.1619, 0.5459], ["O", 0.6087, 0.8035, 0.2194], ["O", 0.7008, 0.9201, 0.8319], ["O", 0.462, 0.9155, 0.7042], ["O", 0.0116, 0.126, 0.3105], ["O", 0.7128, 0.2443, 0.1046], ["O", 0.358, 0.1236, 0.7815], ["O", 0.6096, 0.2824, 0.2832], ["O", 0.7928, 0.4594, 0.1658], ["Ta", 0.9011, 0.5681, 0.2603], ["O", 0.4208, 0.9522, 0.465], ["O", 0.0152, 0.7755, 0.652], ["Ta", 0.6765, 0.1307, 0.2246], ["Ta", 0.3242, 0.3755, 0.029], ["O", 0.9492, 0.361, 0.6872], ["O", 0.1932, 0.9564, 0.6834], ["O", 0.9986, 0.5362, 0.5606], ["Ta", 0.4547, 0.3517, 0.3188], ["Ta", 0.0834, 0.0356, 0.196], ["O", 0.3814, 0.552, 0.6393], ["Ta", 0.6481, 0.3936, 0.1373], ["O", 0.4974, 0.6587, 0.8423], ["O", 0.5658, 0.7203, 0.4566], ["Ta", 0.0704, 0.351, 0.1009], ["O", 0.8181, 0.1147, 0.9357], ["O", 0.9422, 0.4065, 0.9998], ["O", 0.157, 0.397, 0.9636], ["O", 0.9899, 0.2388, 0.8692], ["O", 0.534, 0.0613, 0.2625], ["Ta", 0.9877, 0.0873, 0.9298], ["O", 0.3103, 0.5466, 0.0831], ["O", 0.3088, 0.9066, 0.8932], ["O", 0.9944, 0.9871, 0.0633], ["O", 0.2238, 0.046, 0.1035], ["O", 0.068, 0.3074, 0.469], ["Ta", 0.3055, 0.8568, 0.7382], ["O", 0.3298, 0.4641, 0.3252], ["O", 0.0483, 0.1208, 0.6474], ["O", 0.0716, 0.8804, 0.2501], ["Ta", 0.1989, 0.1622, 0.7073], ["Ta", 0.7674, 0.0849, 0.5156], ["O", 0.8948, 0.1886, 0.501], ["O", 0.8963, 0.5232, 0.8382], ["O", 0.8981, 0.6295, 0.0906], ["O", 0.626, 0.762, 0.6843], ["O", 0.6349, 0.1858, 0.5036], ["O", 0.0354, 0.1914, 0.0964], ["O", 0.9909, 0.6977, 0.3095], ["Ta", 0.0069, 0.9409, 0.6463], ["O", 0.5117, 0.3944, 0.47], ["Ta", 0.0974, 0.6314, 0.6459], ["B", 0.467, 0.1716, 0.7656], ["O", 0.5965, 0.4459, 0.7127], ["Ta", 0.0202, 0.3978, 0.8289], ["O", 0.8885, 0.4603, 0.3817], ["Ta", 0.5384, 0.8481, 0.57], ["O", 0.6486, 0.9529, 0.5235], ["O", 0.2263, 0.3325, 0.1582], ["O", 0.0567, 0.9749, 0.4919], ["Ta", 0.299, 0.5959, 0.2328], ["O", 0.1829, 0.7083, 0.2494], ["O", 0.3901, 0.9146, 0.2216], ["Ta", 0.4683, 0.5188, 0.7718], ["O", 0.1694, 0.3095, 0.7468], ["O", 0.1562, 0.0927, 0.8758], ["O", 0.5541, 0.1421, 0.8444], ["O", 0.5518, 0.8277, 0.9902], ["O", 0.6771, 0.0104, 0.1104], ["O", 0.4635, 0.3633, 0.1335], ["O", 0.2221, 0.7204, 0.7475], ["Ta", 0.0862, 0.1377, 0.4642], ["O", 0.2116, 0.0593, 0.3372], ["O", 0.4519, 0.0323, 0.0304], ["Ta", 0.8234, 0.5366, 0.9823], ["O", 0.3926, 0.4304, 0.8812], ["O", 0.5782, 0.5033, 0.2583], ["O", 0.664, 0.4638, 0.9888], ["O", 0.2234, 0.6293, 0.5357], ["O", 0.771, 0.0767, 0.3422], ["O", 0.3368, 0.2247, 0.9774], ["O", 0.7449, 0.1376, 0.6887], ["O", 0.7585, 0.3764, 0.5542]]}, "structure_after_r2scan": {"lattice_angstrom": [[11.796, 0.135, -0.033], [0.135, 11.412, -0.026], [-0.033, -0.026, 11.438]], "sites_fractional": [["B", 0.0728, 0.7634, 0.2759], ["O", 0.0227, 0.4676, 0.2093], ["Ta", 0.621, 0.77, 0.8453], ["O", 0.9781, 0.9826, 0.7984], ["Ta", 0.3072, 0.0603, 0.9639], ["O", 0.7255, 0.6715, 0.9125], ["O", 0.1049, 0.5328, 0.7688], ["Ta", 0.7049, 0.0788, 0.8397], ["O", 0.751, 0.6415, 0.3099], ["O", 0.8716, 0.9659, 0.5767], ["O", 0.4911, 0.2511, 0.6823], ["Ta", 0.534, 0.9228, 0.1196], ["O", 0.4244, 0.6801, 0.2716], ["O", 0.3806, 0.754, 0.5902], ["O", 0.3974, 0.2099, 0.3425], ["Ta", 0.921, 0.3735, 0.5228], ["Ta", 0.3841, 0.0312, 0.3374], ["Ta", 0.6067, 0.3342, 0.5847], ["B", 0.3304, 0.6471, 0.5846], ["Ta", 0.5936, 0.6681, 0.3078], ["O", 0.251, 0.1622, 0.5471], ["O", 0.6052, 0.7988, 0.214], ["O", 0.6982, 0.918, 0.8374], ["O", 0.47, 0.9022, 0.717], ["O", 0.0215, 0.1216, 0.3114], ["O", 0.7076, 0.2387, 0.0988], ["O", 0.3638, 0.127, 0.7846], ["O", 0.6089, 0.2795, 0.2794], ["O", 0.7862, 0.4554, 0.1655], ["Ta", 0.8927, 0.5703, 0.2603], ["O", 0.428, 0.9526, 0.4683], ["O", 0.0247, 0.7749, 0.6434], ["Ta", 0.6758, 0.1262, 0.2223], ["Ta", 0.3177, 0.3816, 0.0329], ["O", 0.9494, 0.366, 0.6867], ["O", 0.202, 0.9513, 0.6829], ["O", 0.0074, 0.5324, 0.5532], ["Ta", 0.4573, 0.3534, 0.3175], ["Ta", 0.0876, 0.0329, 0.1905], ["O", 0.3828, 0.5488, 0.6345], ["Ta", 0.6463, 0.3911, 0.1342], ["O", 0.487, 0.6661, 0.8354], ["O", 0.5674, 0.7213, 0.4575], ["Ta", 0.0686, 0.3529, 0.1018], ["O", 0.8277, 0.1126, 0.9353], ["O", 0.9391, 0.4079, 0.9995], ["O", 0.1514, 0.4045, 0.9659], ["O", 0.9948, 0.242, 0.8673], ["O", 0.5397, 0.0568, 0.2661], ["Ta", 0.9918, 0.089, 0.9243], ["O", 0.303, 0.5531, 0.0929], ["O", 0.3116, 0.9044, 0.8959], ["O", 0.0027, 0.9841, 0.0566], ["O", 0.2267, 0.0402, 0.102], ["O", 0.057, 0.2939, 0.4686], ["Ta", 0.3105, 0.848, 0.7403], ["O", 0.3312, 0.4631, 0.331], ["O", 0.0603, 0.1216, 0.6359], ["O", 0.0729, 0.8791, 0.2499], ["Ta", 0.2049, 0.1624, 0.7095], ["Ta", 0.7664, 0.0838, 0.5154], ["O", 0.8676, 0.2059, 0.5082], ["O", 0.8906, 0.527, 0.8382], ["O", 0.8829, 0.6302, 0.0923], ["O", 0.6326, 0.7527, 0.6798], ["O", 0.6357, 0.191, 0.509], ["O", 0.0401, 0.19, 0.0939], ["O", 0.9795, 0.7019, 0.3055], ["Ta", 0.0174, 0.9416, 0.6368], ["O", 0.5155, 0.4009, 0.4674], ["Ta", 0.1017, 0.6265, 0.6367], ["B", 0.4703, 0.1762, 0.7695], ["O", 0.5907, 0.4481, 0.723], ["Ta", 0.0169, 0.4054, 0.8295], ["O", 0.8827, 0.4593, 0.3833], ["Ta", 0.5406, 0.8479, 0.5725], ["O", 0.6487, 0.9538, 0.5346], ["O", 0.2196, 0.3394, 0.1629], ["O", 0.077, 0.9701, 0.4849], ["Ta", 0.297, 0.5997, 0.2451], ["O", 0.1742, 0.7019, 0.2726], ["O", 0.3944, 0.9163, 0.22], ["Ta", 0.4606, 0.5203, 0.7742], ["O", 0.1692, 0.3104, 0.7457], ["O", 0.1612, 0.0935, 0.8713], ["O", 0.5567, 0.1465, 0.8488], ["O", 0.5423, 0.8296, 0.9855], ["O", 0.6736, 0.0075, 0.1023], ["O", 0.4581, 0.364, 0.1329], ["O", 0.2317, 0.7117, 0.7455], ["Ta", 0.1115, 0.1323, 0.4597], ["O", 0.2225, 0.062, 0.3341], ["O", 0.4511, 0.0413, 0.0324], ["Ta", 0.8151, 0.5343, 0.9816], ["O", 0.3847, 0.4377, 0.8879], ["O", 0.5745, 0.5023, 0.2547], ["O", 0.661, 0.4599, 0.9845], ["O", 0.2282, 0.6296, 0.5298], ["O", 0.7708, 0.0731, 0.3412], ["O", 0.3248, 0.2292, 0.9814], ["O", 0.7442, 0.1218, 0.6945], ["O", 0.7518, 0.3881, 0.5629]]}, "run_times": ["r²SCAN and HSE06 on the channel's crystal in our DFT code (8 atoms): 26 s on 16 vCPUs (Intel Xeon).", "melt, quench and vibrations of the glass with PET-MAD, 6 runs (102 atoms): 1,317 to 2,329 s each on 4 vCPUs (AMD EPYC, Intel Xeon).", "r²SCAN relaxation of the glass in our DFT code, 6 runs (102 atoms): 221 to 754 s each on 16 vCPUs (AMD EPYC, Intel Xeon).", "levels of the glass in our DFT code, once with HSE06 and twice with dielectric-dependent PBE0, 6 runs (102 atoms): 272 to 365 s each on 16 vCPUs (AMD EPYC, Intel Xeon).", "melt and quench of the insulator on the channel with PET-MAD, 10 runs (213 atoms): 473 to 894 s each on 16 vCPUs (Intel Xeon).", "r²SCAN relaxation of the stack in our DFT code, 10 runs (213 atoms): 121 to 299 s each on 16 vCPUs (AMD EPYC, Intel Xeon)."]}